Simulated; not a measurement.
{"formula": "HoMn2Ge2", "space_group": "I4/mmm", "property": "magnetic ground state among collinear orders", "method": {"name": "r²SCAN", "program": "our DFT code", "known_error": "On metals of V to Ni other than oxides and halides in our tests, it told rightly whether a magnet has a net moment or is an antiferromagnet in 82 of 96, made strong magnets' net moments 14% too large on average, and gave moments to 13 of 22 that have no magnetic order. Its competing phases and elements may have used one too. Put on one zero, their energies agreed within 0.13 meV per atom in nine of ten, but about one magnetic run in fifty ended in another state."}, "notes": ["The moments are spins alone, and a site's is that within a sphere whose radius is about 0.4 of its atom's shortest bond.", "Ho is calculated as trivalent, with its 4f electrons held in the core, so their moment and levels are left out. Its PAW file is pslibrary's, regenerated with an added f projector that was set by agreement with VASP.", "r²SCAN can give a metal moments that are too large, or that the real one lacks, and can choose the wrong order.", "r²SCAN's large moments on Mn made several metals' volumes over 5% too large in our tests."], "caution": "Some of these results are doubtful; see the notes after them.", "values": {"magnetic_order_without_4f_moments": "antiferromagnetic", "kind_of_order_is_decided_in_this_method": true, "net_moment_without_4f_moments_μB_per_formula_unit": 0.0, "site_moments_without_4f_moments_μB": {"Mn": [3.49, -3.49]}, "list_of_orders": [{"order": "the ground state's order (spins opposed in all of the Mn–Mn pairs at 2.87 Å and half at 5.43 Å)", "energy_meV_per_magnetic_atom": -56}, {"order": "spins opposed in all of the Mn–Mn pairs at 2.87 Å and all at 5.43 Å", "energy_meV_per_magnetic_atom": -51}, {"order": "spins opposed in all of the Mn–Mn pairs at 2.87 Å and none at 5.43 Å", "energy_meV_per_magnetic_atom": -31}, {"order": "parallel spins", "energy_meV_per_magnetic_atom": 0}]}, "structure": {"cell": {"a": 4.055, "c": 10.857}, "sites": [["Ho", "2a", 0, 0, 0], ["Mn", "4d", 0, 0.5, 0.25], ["Ge", "4e", 0, 0, 0.3849]], "relaxed_in": "r²SCAN", "starting_structure": "a calculated one from the Materials Project"}, "ground_state": {"method": "r²SCAN", "program": "our DFT code", "energy_above_hull_meV_per_atom": 0}, "notes_on_the_results": {"notes": ["By their coarse meshes of k-points, the list's energies can be several meV off.", "Spins are opposed in all of the Mn–Mn pairs at 2.87 Å and in none at 4.06 Å.", "This is the lowest state found from 24 collinear starts. The list's distances and energies, per Mn, are from rougher runs with fewer k-points, on one structure close to the final one. With the two compared states relaxed and with the full k-points, this state lies 53 meV per Mn below parallel spins. The list leaves out further states, from +13.6 up.", "In its magnetic order, a distortion shifts atoms by up to 0.03 Å, which is averaged out in the structure that is given."]}}